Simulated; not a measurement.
{"formula": "Ta7Mo", "space_group": "C2/m", "property": "surface energy and work function", "of": {"face": "(0 1 0)", "termination": "Ta7Mo, with Ta7Mo at 2.32 Å beneath it as cut"}, "method": {"name": "r²SCAN on a slab", "program": "dft", "known_error": "In our r²SCAN tests, work functions were 0.2 eV too low on average and up to 0.7 (37 faces of 16 crystals), and five elements' mean surface energies within 21% of measurement; compounds' are untested."}, "notes": ["The surface stress is rough: in our test on one face of a metal, it went from 0.8 to 1.9 N/m with the mesh and the thickness.", "The cut breaks 39.3 Ta–Ta (2.82 to 3.31 Å) and 13.1 Ta–Mo (2.82 to 3.35 Å) bonds per nm², for the two new faces together.", "The slab is bare and stoichiometric. A learned potential (PET-OMat) chose its cut and starting positions, from which r²SCAN relaxed it. A reconstruction may have been missed, and no other thickness was tried.", "The values leave out spin–orbit coupling."], "values": {"surface_energy_J_per_m2": 2.64, "work_function_eV": 4.8, "tensile_surface_stress_averaged_over_directions_N_per_m": 2.7, "outer_atoms_move_out_from_slab_middle_A": {"Ta": -0.1, "Mo": -0.16}}, "structure": {"cell": {"a": 9.842, "b": 4.641, "c": 6.579, "beta": 109.48}, "sites": [["Ta", "2a", 0, 0, 0], ["Ta", "4i", 0.2402, 0, 0.3739], ["Ta", "4i", 0.2457, 0, 0.8694], ["Ta", "4i", 0.4983, 0, 0.256], ["Mo", "2c", 0, 0, 0.5]], "relaxed_in": "r²SCAN", "starting_structure": "a calculated one from the Alexandria database", "slab": {"atoms": 40, "thickness_A": 11.6, "surface_cell": {"a": 6.58, "b": 9.84, "gamma": 70.5}}}, "ground_state": {"method": "r²SCAN", "program": "dft", "energy_above_hull_meV_per_atom": 16, "magnetic_order": "none"}, "run_times": {"this_property": ["The learned potential PET-OMat, first guess at the structure, which DFT may not use (8 atoms): 10 s on 4 vCPUs (AMD EPYC).", "The learned potential PET-OMat, screening and relaxations of candidate slabs, 3 runs (at most 112 atoms): from 20 s (1 face) to 1.9 min (17 faces) on 16 vCPUs, summing to 2.6 min.", "r²SCAN relaxation in a fixed cell, 4 runs (cell with vacuum): from 30 s (24 atoms, 64 k-points, 5 steps) to 2.7 min (48 atoms, 35 k-points, 6 steps) on 16 vCPUs, summing to 6.0 min.", "r²SCAN single point, 8 runs: from 32 s (8 atoms, 1,584 k-points) to 82 s (24 atoms, 144 k-points, cell with vacuum) on 16 vCPUs, summing to 8.3 min.", "Together these used 4.5 vCPU-hours.", "These runs were for 4 cuts of its faces together."]}}